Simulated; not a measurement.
{"formula": "Sc2O2Se", "space_group": "I4/mmm", "property": "band gap under pressure", "method": {"name": "r²SCAN, from cells of slightly less and more volume with the shape and atoms relaxed, at 0 K", "program": "dft", "known_error": "In our tests of r²SCAN on nine mostly stiff crystals without moments, the gap's dE/d ln V was on average 1.0 eV from the measured one and its dE/dP 7 meV per GPa, though a soft crystal's error per GPa can be many times that."}, "notes": ["The remaining notes are on the crystal's structure and ground state.", "The gap in r²SCAN is typically 20 to 30% too narrow, by our tests."], "caution": "The crystal's structure or ground state is in some doubt; see the notes after the results.", "structure": {"cell": {"a": 3.609, "c": 11.331}, "sites": [["Sc", "4e", 0, 0, 0.3394], ["O", "4d", 0, 0.5, 0.25], ["Se", "2a", 0, 0, 0]], "relaxed_in": "r²SCAN", "starting_structure": "a calculated one from the Alexandria database"}, "values": {"gap_slope_with_pressure_meV_per_GPa": 15.3, "gap_slope_with_log_volume_eV": -1.6, "least_direct_gap_slope_with_log_volume_eV": -1.65, "hydrostatic_bulk_modulus_GPa": 105}, "ground_state": {"method": "r²SCAN", "program": "dft", "energy_above_hull_meV_per_atom": 67, "band_gap_eV": 1.54, "magnetic_order": "none"}, "notes_on_the_results": {"notes": ["With 2% less and more volume (steps of 0.02 in ln V), and the shape and atoms relaxed, the pressure changes by +2.19 and −2.01 GPa, which is a bulk modulus of 105 GPa. Each 1% of volume changes a by 0.29% and c by 0.43%.", "The r²SCAN gap changes by +32 meV when squeezed and by −32 meV when stretched, so dE/d ln V is −1.60 eV and dE/dP is 15.3 meV per GPa.", "The least direct gap changes by +30 meV when squeezed and by −36 meV when stretched, so its dE/d ln V is −1.65 eV and its dE/dP is 15.7 meV per GPa.", "The remaining notes are on the crystal's structure and ground state.", "Another structure of this formula, one built by analogy with a form of Sc₂O₂S, in space group P6_3/mmc, lies 67 meV per atom below the crystal."]}, "run_times": {"this_property": ["r²SCAN relaxation in a fixed cell, 5 runs (5 atoms, 512 k-points): from 13 s (2 steps) to 18 s (3 steps) on 4 vCPUs (Intel Xeon), summing to 79 s.", "r²SCAN single point with band energies, 3 runs (5 atoms, 147 k-points, bands at 51 k-points): 10 to 11 s each on 4 vCPUs (Intel Xeon), summing to 31 s.", "Together these used 7.3 vCPU-minutes."]}}